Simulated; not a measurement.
{"material": "amorphous Ti₇₄Al₂₆ oxide", "family": "amorphous high-κ oxides", "design": {"base": "Ti", "second": "Al", "second_percent": 26, "third": null, "third_percent": 0, "fourth": null, "fourth_percent": 0, "nitrogen": 0}, "nominal_atomic_percent": {"Al": 9.06, "O": 65.16, "Ti": 25.78}, "method": "One cell of this glass, which learned potentials quenched from the melt and DFT then relaxed. One cell's values scatter about the glass's. Springs kept the hot anions from pairing. So fast a quench leaves more disorder than a real glass has, and the composition may really crystallise or unmix. VASP then calculated the cells in r²SCAN+rVV10 at one k-point, without spin. A cell counts as relaxed if no force is over 0.15 eV/Å. A learned potential proposes how the ions follow a strain or a field, and directions in which it slides are pinned. That can leave one cell's modulus a fifth too high. The moduli are Voigt's averages, an upper bound. Neighbours are counted within 1.32 times the cation's usual distance to its three nearest anions, and their means are over the cations. The mean bond length averages each kind of bond's median. The formation energy is from the elements' crystals and molecules, whose runs had their own cutoff and k-meshes, with no correction. The electrons' responses are plain r²SCAN's. The spectrum is of independent electrons on a finer mesh, with the empty bands raised by HSE06's shift. Tauc's line is fitted where α is 30,000 to 200,000 per cm, and no gap is given where it ends well below the cells' lowest transitions. The index is at 633 nm, from ε∞ in a finite field, with that spectrum's dispersion.", "check_against_measurements": {"summary": "Against measurements on dense films and bulk glasses of oxides and oxynitrides, this method's mean error, and its root-mean-square error in a change, were: density 1% low and 5% (45 cases); Young's modulus 18% low and 21% (29 cases); index 1% high and 3% (34 cases); dielectric constant κ 3% low and 37% (76 cases); Tauc gap 13% low and 23% (31 cases, and 1 with no value). Over amorphous materials of all sorts, they were 1% high and 2% for 50 bond lengths, and 1% high and 13% for 53 coordination numbers. No formation energy or thermal conductivity was compared.", "properties": {"density": {"bar": "met", "least_change_taken_as_resolved": "12%"}, "Young's modulus": {"bar": "missed, with an error in a change of 21% (23% among films), against a bar of 11% and 64% for predicting no change", "least_change_taken_as_resolved": "26%"}, "refractive index": {"bar": "missed, with an error in a change of 4.1% among films, against a bar of 3.5% and 19% for predicting no change", "least_change_taken_as_resolved": "7%"}, "dielectric constant κ": {"bar": "missed, with an error in a change of 37% (45% among films), against a bar of 15% and 90% for predicting no change", "least_change_taken_as_resolved": "57%"}, "Tauc gap": {"bar": "missed, with an error in a change of 23%, against a bar of 9% and 39% for predicting no change", "least_change_taken_as_resolved": "26%"}, "mean bond length": {"bar": "missed, with an error in a change of 2.7% among films, against a bar of 2% and 22% for predicting no change", "least_change_taken_as_resolved": "4%"}, "mean coordination number": {"bar": "missed, with an error in a change of 13% (15% among films), against a bar of 10% and 69% for predicting no change", "least_change_taken_as_resolved": "17%"}}}, "atoms_in_the_cell": {"Al": 8, "O": 64, "Ti": 26}, "density_g_per_cm3": 3.71, "youngs_modulus_gpa": 135.167, "mean_coordination": 5.206, "mean_bond_length_angstrom": 1.902, "formation_energy_ev_per_atom": -3.278, "static_dielectric_constant": 23.355, "refractive_index": 2.238, "tauc_gap_ev": 4.05, "bulk_modulus_gpa": 117.234, "shear_modulus_gpa": 51.676, "electronic_dielectric_constant": 4.744, "hse06_gap_between_levels_at_gamma_ev": 3.977, "failures": [], "structure_from_the_learned_potential": {"cubic_cell_side_angstrom": 10.334, "positions_angstrom": {"Al": [[6.871, 3.188, 1.362], [1.813, 2.174, 1.172], [2.829, 6.475, 1.97], [9.242, 8.766, 8.594], [4.039, 5.708, 7.297], [9.979, 3.493, 5.767], [0.202, 0.704, 6.47], [1.954, 5.683, 4.98]], "O": [[10.069, 8.668, 10.194], [0.915, 1.349, 8.034], [3.313, 2.319, 2.126], [5.909, 3.588, 7.514], [4.121, 5.867, 3.22], [8.896, 0.114, 2.169], [9.513, 0.917, 10.089], [6.666, 1.458, 1.135], [1.382, 9.717, 5.964], [5.837, 3.515, 2.749], [3.478, 2.178, 7.215], [8.496, 3.689, 1.675], [7.337, 9.138, 4.011], [8.456, 7.946, 1.916], [8.782, 6.232, 0.078], [5.825, 6.03, 8.327], [0.691, 1.323, 2.283], [2.328, 2.819, 9.886], [0.964, 3.789, 1.309], [9.105, 2.393, 6.857], [1.359, 6.25, 0.782], [1.061, 2.44, 5.866], [2.291, 4.147, 3.953], [4.515, 1.282, 9.218], [8.581, 3.277, 9.369], [4.164, 9.922, 6.295], [6.912, 1.091, 8.665], [5.406, 0.493, 3.61], [2.998, 1.409, 4.538], [2.588, 9.632, 8.553], [7.34, 3.877, 5.265], [7.571, 8.204, 9.055], [7.796, 6.6, 5.52], [2.115, 7.397, 5.696], [3.977, 7.485, 7.503], [6.688, 9.344, 1.005], [5.843, 6.669, 0.593], [2.671, 9.427, 3.43], [3.549, 4.959, 1.102], [10.001, 7.511, 7.669], [8.534, 5.253, 7.452], [0.56, 8.675, 2.266], [9.769, 0.493, 4.867], [6.861, 6.412, 3.194], [3.451, 5.17, 8.93], [9.864, 7.84, 4.766], [7.618, 1.669, 3.546], [4.335, 0.074, 1.163], [1.899, 0.431, 0.334], [2.87, 4.833, 6.292], [9.273, 10.219, 7.621], [9.752, 3.25, 4.002], [1.804, 6.728, 3.446], [0.254, 5.192, 5.649], [0.617, 4.825, 8.889], [4.947, 8.238, 4.471], [9.667, 6.042, 2.769], [6.502, 8.787, 6.719], [5.294, 5.732, 5.913], [5.04, 9.071, 9.389], [4.572, 3.327, 4.713], [3.271, 7.882, 0.99], [6.101, 1.314, 5.95], [5.995, 3.898, 0.023]], "Ti": [[2.488, 1.341, 8.709], [8.735, 1.595, 8.492], [3.92, 3.89, 3.001], [9.173, 4.917, 9.154], [3.617, 0.599, 3.092], [0.049, 10.266, 0.93], [5.392, 1.898, 7.593], [7.096, 0.002, 2.54], [1.973, 4.679, 10.058], [5.708, 9.703, 5.331], [7.367, 7.569, 0.48], [5.01, 5.282, 10.092], [9.529, 1.399, 3.453], [9.921, 4.293, 2.467], [6.313, 2.607, 4.469], [1.366, 8.455, 4.229], [2.793, 8.894, 6.853], [5.842, 0.42, 10.208], [5.427, 6.569, 4.245], [6.854, 4.965, 6.64], [10.237, 7.299, 1.31], [2.781, 2.916, 5.571], [5.77, 7.966, 8.121], [9.523, 6.657, 6.214], [8.255, 7.489, 3.736], [3.357, 9.341, 0.065]]}}, "structure_relaxed_by_dft": {"cubic_cell_side_angstrom": 10.36, "positions_angstrom": {"Al": [[6.87, 3.189, 1.366], [1.817, 2.174, 1.17], [2.823, 6.492, 1.984], [9.26, 8.8, 8.607], [4.058, 5.726, 7.335], [10.051, 3.484, 5.746], [0.219, 0.719, 6.481], [1.962, 5.686, 5.003]], "O": [[10.059, 8.697, 10.225], [0.941, 1.364, 8.046], [3.315, 2.332, 2.126], [5.946, 3.601, 7.538], [4.118, 5.869, 3.225], [8.906, 0.113, 2.169], [9.542, 0.922, 10.104], [6.662, 1.461, 1.138], [1.376, 9.723, 5.993], [5.844, 3.502, 2.762], [3.509, 2.166, 7.24], [8.503, 3.676, 1.666], [7.348, 9.148, 4.004], [8.469, 7.947, 1.925], [8.808, 6.26, 0.064], [5.83, 6.043, 8.357], [0.673, 1.333, 2.271], [2.351, 2.829, 9.913], [0.961, 3.782, 1.294], [9.164, 2.412, 6.856], [1.349, 6.246, 0.812], [1.096, 2.426, 5.856], [2.308, 4.149, 3.976], [4.541, 1.267, 9.25], [8.631, 3.29, 9.37], [4.127, 9.906, 6.301], [6.945, 1.098, 8.691], [5.415, 0.478, 3.618], [3.076, 1.436, 4.542], [2.613, 9.668, 8.593], [7.337, 3.898, 5.278], [7.59, 8.241, 9.057], [7.835, 6.615, 5.543], [2.121, 7.406, 5.712], [3.97, 7.498, 7.558], [6.719, 9.382, 0.999], [5.866, 6.705, 0.603], [2.646, 9.476, 3.45], [3.552, 4.976, 1.115], [10.04, 7.564, 7.666], [8.559, 5.292, 7.482], [0.553, 8.69, 2.255], [9.819, 0.49, 4.867], [6.861, 6.433, 3.227], [3.468, 5.183, 8.967], [9.887, 7.844, 4.766], [7.63, 1.66, 3.572], [4.342, 0.053, 1.187], [1.898, 0.454, 0.334], [2.904, 4.849, 6.312], [9.314, 10.264, 7.64], [9.781, 3.252, 3.991], [1.812, 6.746, 3.469], [0.264, 5.194, 5.665], [0.633, 4.858, 8.911], [4.937, 8.263, 4.449], [9.684, 6.042, 2.76], [6.488, 8.799, 6.726], [5.321, 5.783, 5.95], [5.06, 9.093, 9.422], [4.599, 3.384, 4.742], [3.273, 7.889, 0.994], [6.078, 1.313, 5.971], [6.021, 3.935, 0.03]], "Ti": [[2.508, 1.342, 8.751], [8.79, 1.616, 8.507], [3.936, 3.899, 3.01], [9.214, 4.942, 9.174], [3.626, 0.596, 3.075], [0.034, 10.295, 0.943], [5.418, 1.914, 7.62], [7.091, 0.01, 2.56], [1.984, 4.687, 10.094], [5.668, 9.718, 5.356], [7.389, 7.616, 0.469], [5.019, 5.316, 10.142], [9.541, 1.397, 3.455], [9.939, 4.296, 2.447], [6.316, 2.62, 4.492], [1.358, 8.472, 4.247], [2.76, 8.884, 6.9], [5.893, 0.419, 10.203], [5.415, 6.586, 4.257], [6.88, 4.996, 6.665], [10.251, 7.308, 1.304], [2.824, 2.921, 5.6], [5.774, 7.98, 8.146], [9.561, 6.669, 6.23], [8.263, 7.509, 3.75], [3.384, 9.359, 0.075]]}}, "run_times": ["melt and quench on the learned potential PET-MAD-S 1.6 (with VASP's single points, to correct its pressure), 6 runs (98 to 103 atoms): 6,592 to 8,913 s each on 4 vCPUs (AMD EPYC, Intel Xeon).", "r²SCAN+rVV10 relaxation in VASP, 6 runs (98 to 103 atoms): 722 to 7,305 s each on 16 vCPUs (AMD EPYC, Intel Xeon).", "r²SCAN response to a field in VASP, 4 runs (98 to 103 atoms): 730 to 1,692 s each on 16 vCPUs (AMD EPYC).", "r²SCAN+rVV10 force constants in VASP, 4 runs (98 to 103 atoms): 522 to 2,544 s each on 16 vCPUs (AMD EPYC, Intel Xeon).", "r²SCAN+rVV10 elastic constants in VASP, 6 runs (98 to 103 atoms): 2,215 to 3,541 s each on 16 vCPUs (AMD EPYC).", "HSE06 levels in VASP, 4 runs (98 to 103 atoms): 117 to 280 s each on 16 vCPUs (AMD EPYC).", "r²SCAN optical spectrum in VASP, 4 runs (98 to 103 atoms): 497 to 836 s each on 16 vCPUs (AMD EPYC)."]}